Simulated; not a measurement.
{"formula": "BSeS", "space_group": "P-1", "property": "relaxed structure and formation energy", "method": {"name": "r²SCAN+rVV10", "program": "dft", "known_error": "On crystals of molecules or chains in our tests, it missed measured formation enthalpies by 0.07 eV per atom and volumes by 3% on average. Its competing phases and elements may have used any of our builds. Put on one zero, their energies agreed within 0.13 meV per atom in nine of ten, but about one magnetic run in fifty ended in another state."}, "notes": ["A learned potential took the relaxation's first steps, and DFT finished it. No distortion of lower symmetry was looked for, except any that an order of spins or orbitals brings, so the crystal may be unstable against one.", "The hull is built from a list of measured and predicted phases of these elements, in the same method. Most of those were relaxed by a learned potential and then loosely by DFT, which in a few left the potential's cell as it was.", "Our list of phases has no other structure of this formula, so none was compared.", "The gap in r²SCAN+rVV10 is typically 20 to 30% too narrow, by our tests."], "structure": {"cell": {"a": 4.104, "b": 5.675, "c": 6.256, "alpha": 87.86, "beta": 78.85, "gamma": 71.41}, "sites": [["B", "2i", 0.1336, 0.0655, 0.3499], ["Se", "2i", 0.3621, 0.1929, 0.097], ["S", "2i", 0.1312, 0.7486, 0.4068]], "relaxed_in": "r²SCAN+rVV10", "before_relaxation": {"source": "a calculated one from the Alexandria database", "space_group": "P-1", "cell": {"a": 4.768, "b": 6.304, "c": 6.826, "alpha": 85.31, "beta": 70.28, "gamma": 68.95}, "sites": [["B", "2i", 0.1327, 0.0549, 0.3522], ["Se", "2i", 0.3519, 0.1746, 0.1021], ["S", "2i", 0.148, 0.7647, 0.4143]]}}, "values": {"formation_energy_eV_per_atom": -0.252, "energy_above_hull_meV_per_atom": 74, "cohesive_energy_eV_per_atom": 4.28, "band_gap_eV": 1.95, "gap_is_direct": false, "least_direct_gap_eV": 2.17, "density_g_per_cm3": 2.99, "volume_Å3_per_atom": 22.57, "magnetic_order": "none", "dimensions_of_bonding": 1, "is_polar": false, "nearest_neighbours_Å": {"B–S": 1.82, "B–Se": 1.92}, "neighbours": {"B": "2 S at 1.82 and 1.83 Å and 1 Se at 1.92 Å", "Se": "1 B at 1.92 Å and 1 Se at 2.37 Å (B–Se–Se 97°)", "S": "2 B at 1.82 and 1.83 Å (75° apart)"}, "lowest_mixture_of_other_formulas": [{"formula": "BS", "space_group": "C2/m", "share_of_atoms": 0.667, "formation_energy_eV_per_atom": -0.489, "structure_is_from": "our own calculations"}, {"formula": "Se", "share_of_atoms": 0.333}], "energy_above_that_mixture_meV_per_atom": 74}, "notes_on_the_results": {"notes": ["Through its 1 Se and 2 S, B shares an edge with 1 B.", "The strongest bonds, judged by their lengths, form chains, and the shortest contact between those is S–S at 3.42 Å.", "The formation energy is relative to α-rhombohedral B, trigonal Se and orthorhombic S₈.", "No moments survive from a start with parallel spins.", "The band gap is indirect, from the zone-boundary point k = (0, 0.5, −0.5) to a point near k = (0.04, 0.39, 0.09). The least direct gap lies at the zone-boundary point k = (0, 0.5, −0.5). Here k is in the reciprocal axes of the conventional cell."]}, "run_times": {"relaxation_and_ground_state": ["The learned potential PET-MAD, first guess at the structure, which DFT may not use (6 atoms): 12 s on 4 vCPUs (Intel Xeon).", "r²SCAN+rVV10 single point (6 atoms, 60 k-points, spin-polarised): 9 s on 4 vCPUs (AMD EPYC).", "r²SCAN+rVV10 relaxation, 3 runs (6 atoms): from 6 s (84 k-points, 2 steps) to 10 s (315 k-points, 2 steps) on 16 vCPUs (AMD EPYC), summing to 25 s.", "r²SCAN+rVV10 single point with band energies (6 atoms, 84 k-points, bands at 236 k-points): 7 s on 16 vCPUs (AMD EPYC).", "r²SCAN+rVV10 single point with band energies, 2 runs (6 atoms, 84 k-points): 6 s (bands at 15 k-points) and 7 s (bands at 22 k-points) on 4 vCPUs (AMD EPYC).", "Together these used 11 vCPU-minutes."]}}